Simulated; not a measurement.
{"formula": "Ti5Ga4", "space_group": "P6_3/mcm", "property": "orbital make-up of the electronic states", "method": {"name": "r²SCAN, with Löwdin's projections of the states", "program": "our DFT code", "known_error": "In our tests on 61 crystals, our DFT code and VASP agreed within 0.05 eV on a centre and 1 point on a share nine times in ten, but another choice of orbitals often changes a share by 10 to 60% of itself, and typically moves a centre by 0.1 eV, or by 0.3 for an early metal's d and 0.7 for a metal's p."}, "notes": ["Our DFT code projects the states on free atoms' orbitals, made orthogonal by Löwdin's method, and our own script averages over energy, so counts and shares are approximate.", "A shell's centre is the mean energy of the middle 80% of its filled states, over all its element's atoms, and its marks are the means around their 10% and 90% points. Its count includes its share of the bonds, so a formally empty shell has one too.", "Energies are from the Fermi level, and states are counted down to −17 eV. A shell may have gaps between its marks, so its centre is a mean and needn't be a level. Weight in a distant band can pull a mark far out, and the centre too.", "Densities of states are of both spins, and are converged to about 5%, except beside narrow peaks and in dips. Those at the Fermi level are averaged over about 0.1 eV, so beside a steep edge they take in its tail.", "The rest of the states lies in shells that aren't named, such as most elements' outer s, or in no orbital, as between the atoms. Most metals' empty p shells aren't projected on, so their neighbours' counts and shares take in part of that weight.", "The remaining notes are on the crystal's structure and ground state.", "r²SCAN can give a metal moments that are too large, or that the real one lacks, and can choose the wrong order."], "caution": "The crystal's structure or ground state is in some doubt; see the notes after the results.", "structure": {"cell": {"a": 7.831, "c": 5.423}, "sites": [["Ti", "4d", "1/3", "2/3", 0], ["Ti", "6g", 0.2807, 0, 0.25], ["Ga", "2b", 0, 0, 0], ["Ga", "6g", 0.6196, 0, 0.25]], "relaxed_in": "r²SCAN", "starting_structure": "a measured one from the Crystallography Open Database"}, "values": {"filled_shells": {"Ti 3d": {"electrons_per_atom": 2.9, "centre_eV": -1.36, "lower_mark_eV": -4.3, "upper_mark_eV": -0.2}, "Ga 4s": {"electrons_per_atom": 1.2, "centre_eV": -6.53, "lower_mark_eV": -8.7, "upper_mark_eV": -3.4}, "Ga 4p": {"electrons_per_atom": 2.5, "centre_eV": -2.53, "lower_mark_eV": -6.3, "upper_mark_eV": -0.8}}, "states_at_the_fermi_level_per_eV_per_atom": 0.84, "mean_states_per_eV_per_atom_in_ranges_from_the_fermi_level": {"−1.5 to 0 eV": 0.9, "−0.3 to 0 eV": 0.93, "0 to 0.3 eV": 0.73, "0 to 1.5 eV": 0.72}, "shares_at_the_fermi_level_percent": {"Ti 3d": 81, "Ga 4p": 14, "Ga 4s": 1, "the rest": 4}, "states_at_the_fermi_level_per_eV_per_atom_of_its_element": {"Ti 3d": 1.21, "Ga 4s": 0.015, "Ga 4p": 0.27}}, "ground_state": {"method": "r²SCAN", "program": "our DFT code", "energy_above_hull_meV_per_atom": 18, "magnetic_order": "ferromagnetic", "kind_of_order_is_decided_in_this_method": false}, "notes_on_the_results": {"notes": ["Within 1.5 eV of the Fermi level the density of states, per eV and atom and averaged over about 0.1 eV, is highest (1.13) at the upper end of that range. Within 1.5 eV of the Fermi level it is lowest (0.58) at +0.65 eV.", "The remaining notes are on the crystal's structure and ground state.", "The magnetic order is undecided, since the lowest states are too close to rank with confidence."]}, "run_times": {"this_property": ["Our DFT code, r²SCAN single point with density of states (18 atoms, 252 k-points, 1,200-point k-mesh for the density of states, spin-polarised): 55 s on 16 vCPUs (AMD EPYC)."]}}